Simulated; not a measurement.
{"formula": "Zr2TiC3", "space_group": "P-3m1", "property": "optical response and colour of a metal", "method": {"name": "r²SCAN", "program": "dft", "known_error": "In our tests on 21 metals, its reflectance near 633 nm missed the measured one by 4 percentage points in the median, but by 19 to 28 in copper, TiN and AuAl₂, and in an earlier test by 38 in VN."}, "notes": ["The spectrum is that of independent particles, without local fields or spin–orbit coupling. The free electrons' damping isn't calculated, but taken as 0.1 eV. The transitions between bands are smeared by 0.1 eV, and their lifetimes, which would smooth peaks and dips, are left out.", "A reflectance is a flat surface's at normal incidence, and the colour is that of its mirror reflection in daylight. They and ε are means over polarisations. The film is free-standing and has that mean ε, and the sunlight is AM1.5G. The sphere is far smaller than the wavelength, and a value for a range is a mean over photon energy.", "The lowest plasmon is taken as the first energy at which ε₁ rises through zero with an ε₂ under 2, or under 5 if that zero is sharp. The strongest peak of energy loss can lie far higher. Over 8 eV ε₁ often grazes zero, so the plasmon can be many eV wide, and another zero could have counted. Its energy hasn't been tested against measurement."], "values": {"unscreened_plasma_energy_of_free_electrons_eV": 3.46, "polarisation_of_plasmon_and_onset": "none, as they are those of the mean ε", "lowest_plasmon_eV": 16.79, "interband_onset_eV": null, "reflectance_percent": {"450 nm": 41, "550 nm": 44, "633 nm": 46, "650 nm": 46}, "permittivity_at_633_nm": {"ε1": 4.9, "ε2": 16}, "interband_ε2": {"0.5 eV": 33, "0.75 eV": 33, "1 eV": 25, "1.25 eV": 20, "1.5 eV": 18, "2 eV": 16, "3 eV": 13, "5 eV": 9.8}, "colour_CIELAB": {"L*": 72, "a*": 1, "b*": 3, "C*": 4}, "sunlight_absorbed_by_an_opaque_piece_percent": 51, "daylight_through_a_10_nm_film_percent": 30, "width_of_hyperbolic_range_eV": 0.0, "absorption_of_a_small_sphere_in_water_um2_per_um3": {"400 to 700 nm": 14, "700 to 1350 nm": 6.2}, "mean_interband_ε2_from_800_to_2500_nm": 26}, "structure": {"cell": {"a": 3.253, "c": 7.93}, "sites": [["Zr", "2d", "1/3", "2/3", 0.3263], ["Ti", "1a", 0, 0, 0], ["C", "1b", 0, 0, 0.5], ["C", "2d", "1/3", "2/3", 0.8467]], "relaxed_in": "r²SCAN", "starting_structure": "a calculated one from the Open Quantum Materials Database"}, "ground_state": {"method": "r²SCAN", "program": "dft", "energy_above_hull_meV_per_atom": 56, "magnetic_order": "none"}, "notes_on_the_results": {"notes": ["The free electrons' plasma energy is 3.46 eV (3.4 across c and 3.5 along c). The mean ε₁ first rises through zero at 0.89 eV, but with an ε₂ of 30 that is too damped to count as a plasmon. The lowest zero that is sharp, or has little loss, is the plasmon at 16.79 eV.", "Up to 8 eV, the mean ε₂ of the transitions between bands has a local peak of 35 at 0.6 eV. It is already over 1 at 0.3 eV, the lowest energy that is looked at, so no onset is given. A clear window, in which it stays under 1 just above the plasmon, is looked for only where the plasmon lies under 5 eV.", "The absorption of a small sphere of it in water has no strong, clear peak between 0.5 and 5 eV, but rises to 46 μm² per μm³ by 5 eV. The sphere's plasmon needs ε₁ near −3.5 and a small ε₂.", "From 6.36 eV to 6.87 eV, ε₁ is negative for one polarisation and positive for another, and that is the widest of several such stretches. But to count as hyperbolic it has to be larger in size than ε₂ in both, and no such range is 0.05 eV wide. Within that stretch it comes nearest at 6.66 eV, where ε is −0.85 + 8.1i across c and 0.90 + 8.4i along c."]}, "run_times": {"this_property": ["r²SCAN single point with independent-particle optics (6 atoms, 882 k-points, 39 empty bands): 5.6 min on 4 vCPUs (AMD EPYC)."]}}